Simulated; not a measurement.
{"formula": "Nb5Al2Sb", "space_group": "I4/mcm", "property": "electric field gradients and quadrupole couplings", "method": {"name": "r²SCAN", "program": "dft", "known_error": "In our tests on 74 crystals, 83 quadrupole couplings of various elements lay typically 10% from the measured ones, and within 25% four times in five, though small ones can be far off."}, "notes": ["The gradients are for atoms at rest. Vzz is the tensor's principal value of largest size. A coupling is the size of eQVzz/h, for the isotope's tabulated quadrupole moment Q (Stone, IAEA, INDC(NDS)-0833, 2021). A site's number counts its element's sites in the structure's order.", "Spin–orbit coupling is left out, which can move the gradients at and beside Sb. In our tests it moved some heavy elements' by next to nothing, and Bi's in Bi₂Se₃ by over half."], "caution": "Some of these results are doubtful; see the notes after them.", "values": {"sites": {"Nb1": {"Vzz_1e21_V_per_m2": 9.99, "asymmetry": 0.0, "isotope": "93Nb", "quadrupole_coupling_size_MHz": 77.3, "highest_NQR_line_MHz": 12.9}, "Nb2": {"Vzz_1e21_V_per_m2": 5.28, "asymmetry": 0.73, "isotope": "93Nb", "quadrupole_coupling_size_MHz": 40.9, "highest_NQR_line_MHz": 6.51}, "Al": {"Vzz_1e21_V_per_m2": 0.91, "asymmetry": 0.52, "isotope": "27Al", "quadrupole_coupling_size_MHz": 3.22, "highest_NQR_line_MHz": 0.923}, "Sb": {"Vzz_1e21_V_per_m2": 7.57, "asymmetry": 0.0, "Vzz_axis": "along c (towards a neighbouring Nb)", "isotope": "121Sb", "quadrupole_coupling_size_MHz": 99.4, "highest_NQR_line_MHz": 29.8}}}, "structure": {"cell": {"a": 6.837, "c": 12.245}, "sites": [["Nb", "4c", 0, 0, 0], ["Nb", "16l", 0.1633, 0.6633, 0.1487], ["Al", "8h", 0.3685, 0.8685, 0], ["Sb", "4a", 0, 0, 0.25]], "relaxed_in": "r²SCAN", "starting_structure": "a guess, made by putting other elements into another crystal's structure, and relaxing or resizing it with learned potentials"}, "ground_state": {"method": "r²SCAN", "program": "dft", "energy_above_hull_meV_per_atom": 26, "magnetic_order": "none"}, "notes_on_the_results": {"notes": ["By Löwdin's projections, Sb's p orbital along the axis of Vzz holds 1.13 electrons, and the two across it 1.17 each on average. These counts move charge from anions to cations, so they compare only between sites with like neighbours, and to about 0.03 electron. In our tests an imbalance of under 0.2 electron followed the gradient poorly.", "At Nb1, Nb2 and Al, a coarser mesh of k-points may change the gradient by up to a quarter, or by 0.04 × 10²¹ V/m² where it is small."]}, "run_times": {"this_property": ["r²SCAN single point with electric field gradients (16 atoms, 800 k-points): 12 s on 16 vCPUs (AMD EPYC).", "r²SCAN single point with electric field gradients (16 atoms, 300 k-points): 22 s on 4 vCPUs (AMD EPYC).", "r²SCAN single point (16 atoms, 300 k-points): 37 s on 4 vCPUs (AMD EPYC).", "Together these used 7.1 vCPU-minutes."]}}